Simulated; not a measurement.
{"formula": "Ba2Ir2SnSi", "space_group": "P4mm", "property": "band gap", "method": {"name": "HSE06, without phonons or spin–orbit coupling", "program": "dft", "known_error": "In our tests HSE06 closed several narrow gaps, of up to 0.3 eV, and an optical one of 0.75 eV. A zero can also be false where the real crystal has a lower symmetry."}, "notes": ["The remaining notes are on the crystal's structure and ground state.", "r²SCAN+rVV10 can give a metal moments that are too large, or that the real one lacks, and can choose the wrong order."], "caution": "The crystal's structure or ground state is in some doubt; see the notes after the results.", "values": {"band_gap_eV": 0.0}, "structure": {"cell": {"a": 4.249, "c": 9.734}, "sites": [["Ba", "1a", 0, 0, 0], ["Ba", "1b", 0.5, 0.5, 0.4019], ["Ir", "2c", 0.5, 0, 0.7232], ["Sn", "1a", 0, 0, 0.5623], ["Si", "1b", 0.5, 0.5, 0.8321]], "relaxed_in": "r²SCAN+rVV10", "starting_structure": "a calculated one from the Open Quantum Materials Database"}, "ground_state": {"method": "r²SCAN+rVV10", "program": "dft", "energy_above_hull_meV_per_atom": 115, "band_gap_eV": 0.0, "band_gap_with_spin_orbit_eV": 0.0, "magnetic_order": "ferromagnetic", "kind_of_order_is_decided_in_this_method": false}, "notes_on_the_results": {"notes": ["Neither spin has a gap at the Fermi level in HSE06.", "The remaining notes are on the crystal's structure and ground state.", "The magnetic order is undecided, since a rougher run with opposed spins, which are slight within the atomic spheres, ended near or below parallel spins and wasn't followed up."]}, "run_times": {"this_property": ["HSE06 single point with band energies (6 atoms, 147 k-points, bands at 8 k-points, spin-polarised): 66 s on 16 vCPUs (AMD EPYC)."]}}